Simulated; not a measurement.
{"formula": "BaTiO3", "space_group": "R3m", "property": "a dopant's or impurity's charge states, levels and formation energy", "of": {"defect": "As on Ba's site"}, "series": ["Guests on Ba's site in BaTiO3 (R3m)", "As on Ba's site in different crystals"], "results": {"r²SCAN": {"method": {"name": "r²SCAN supercell at one k-point, searched from several starting structures in PBEsol, corrected for its size, and set against HSE06's band edges, with the energies of the states that are stable or nearly so from a larger supercell of 130 atoms", "program": "VASP 6.6.1 for the supercells and the alignment of the band edges, and our DFT code for the host's permittivities, gap in HSE06 and competing phases, with our own scripts for the search, the relaxations and the size correction", "known_error": "As it's run here, against 16 measured levels of s and p elements on a site (12 in Si or Ge), this method was 0.09 eV off on average, or 7% of the gap (34% at worst), where guessing mid-gap is 31% off. That passed our mark. It gave no value for 2 more. The tests of the method as it's run here weren't blind: the calculation, and our rules for which values count, were refined after results on those cases had been seen, though nothing was fitted to them. Formation energies were checked only for 8 interstitial 3d metals in Si, and were 0.43 eV (16%) from measured ones on average, and mostly too low.", "formation_energies": "They are VASP's, all raised by 0.05 eV, which is our DFT code's difference from it on single points at a charge of +1, each with its own elements. That is because VASP's PAW files here are lighter. At a charge of +3 the shifted energy still lies about 0.18 eV above our DFT code's."}, "values": {"host_band_gap_in_HSE06_eV": 3.96, "stable_charges": [3, 1], "further_charges_may_be_stable": true, "transition_levels": [{"charges": "+3/+1", "above_valence_band_eV": 0.44, "below_conduction_band_eV": 3.52}], "formation_energy_with_fermi_level_at_valence_band_top_eV": {"+3": -2.44, "+2": -1.98, "+1": -1.55}, "formation_energy_with_fermi_level_in_mid_gap_eV": 0.43, "growth_for_these_energies": {"favours_the_defect": "most", "chemical_potentials_from_elements_at_0_K_eV": {"As": 0.0, "Ba": -4.49}, "in_equilibrium_with": ["elemental As", "solid Ba₃(AsO₄)₂ from the Materials Project", "solid Ba₄Ti₁₃O₃₀ from the Materials Project"]}, "capture_of_a_carrier": {"charge_before": 3, "captures": "electron", "zero_phonon_line_eV": 3.5, "relaxation_energy_eV": 1.27, "mean_phonon_energy_meV": 60, "huang_rhys_factor": 21.2, "classical_barrier_to_nonradiative_capture_eV": 0.98, "emission_peak_if_radiative_eV": 2.23, "emission_width_at_300_K_eV": 0.72}}, "bader_charges": {"method": "Bader's partition of r²SCAN's density in our DFT code, on VASP's structures and spins, in units of e. They are usually much smaller than formal charges.", "by_the_cell's_charge": {"+3": {"guest": 2.48, "atom_that_it_replaces": 1.58, "nearest_neighbours": [{"element": "O", "count": 4, "mean_charge": -1.19, "in_the_perfect_crystal": -1.29}]}, "+1": {"guest": 1.79, "atom_that_it_replaces": 1.58, "nearest_neighbours": [{"element": "O", "count": 3, "mean_charge": -1.31, "in_the_perfect_crystal": -1.29}]}}}, "second_code": {"method": "Our DFT code repeated the stable states in r²SCAN as single points on VASP's structures and spins, with its own PAW files and its own energies of the elements. It then searched each for a lower electronic state, with the spin free and the atoms held. The structures, the band edges, any change in a larger supercell and any hydrogen-like estimate are taken from the first calculation, so those aren't checked.", "levels_above_valence_band": {"(+3/+1)": {"VASP_eV": 0.44, "dft_eV": 0.54, "difference_as_percent_of_the_gap": 2.3}}, "formation_energy_from_the_elements_in_mid_gap": {"VASP_eV": 4.87, "dft_eV": 4.92, "difference_as_percent": 1.1}, "search_by_charge": {"+3": "It found no state more than 0.05 eV lower.", "+1": "It found no state more than 0.05 eV lower."}}}, "HSE06": {"method": {"name": "HSE06 supercell at one k-point, with the atoms relaxed from where r²SCAN left them after a search in PBEsol, and corrected for its size, with r²SCAN's changes of energy in a larger supercell of 130 atoms", "program": "Our DFT code, after the semilocal runs in VASP 6.6.1, with our own scripts for the search, the relaxations and the size correction", "known_error": "As it's run here, against 18 measured levels of s and p elements on a site (13 in Si or Ge), this method was 0.08 eV off on average, or 9% of the gap (36% at worst), and mostly too high, where guessing mid-gap is 32% off. That passed our mark. The tests of the method as it's run here weren't blind: the calculation, and our rules for which values count, were refined after results on those cases had been seen, though nothing was fitted to them."}, "values": {"host_band_gap_eV": 4.16, "stable_charges": null, "transition_levels": [{"charges": "+3/+1", "above_valence_band_eV": 0.59, "below_conduction_band_eV": 3.57}, {"charges": "+1/0", "above_valence_band_eV": null, "below_conduction_band_eV": null}]}}, "DD-RSH-CAM": {"method": {"name": "DD-RSH-CAM supercell at one k-point, with the atoms relaxed from where r²SCAN left them after a search in PBEsol, and corrected for its size, with r²SCAN's changes of energy in a larger supercell of 130 atoms", "program": "Our DFT code, after the semilocal runs in VASP 6.6.1, with our own scripts for the search, the relaxations and the size correction", "known_error": "As it's run here, against 16 measured levels of s and p elements on a site (13 in Si or Ge), this method was 0.10 eV off on average, or 10% of the gap (42% at worst), and mostly too high, where guessing mid-gap is 31% off. That passed our mark. It gave no value for 2 more. The tests of the method as it's run here weren't blind: the calculation, and our rules for which values count, were refined after results on those cases had been seen, though nothing was fitted to them."}, "values": {"host_band_gap_eV": 5.19, "stable_charges": null, "transition_levels": [{"charges": "+3/+1", "above_valence_band_eV": 1.17, "below_conduction_band_eV": 4.02}, {"charges": "+1/0", "above_valence_band_eV": null, "below_conduction_band_eV": null}]}}}, "agreement": "This defect has no settled list of stable charges in HSE06 or DD-RSH-CAM, so the functionals aren't compared on those, or on whether it has donor or acceptor levels. The one level that can be compared is (+3/+1): r²SCAN, HSE06 and DD-RSH-CAM put it 11%, 14% and 23% of the way up their gaps, and differ by 12% of the gap. Levels that aren't settled in HSE06 and DD-RSH-CAM are left out of this comparison, and may differ more. These results aren't independent: the hybrids start from r²SCAN's structures and spins, or from each other's, and try no other charge, and r²SCAN takes HSE06's band edges.", "formation_energy_from_the_elements_in_mid_gap": {"about": "The guest comes from its element at 0 K, and any atom that it replaces returns to its own, so no compound limits their chemical potentials. The Fermi level is in the middle of HSE06's gap, and each method has its own lowest charge there. The elements have r²SCAN's structures and magnetic orders in each method, but for weak moments and moves worth under 0.05 eV, and any change that r²SCAN found in a larger supercell is added in each. Unless it's noted otherwise, the r²SCAN and rev-vdW-DF2 values are VASP's, shifted by our DFT code's difference from it on single points in r²SCAN. The HSE06 value comes from the same code and supercells as its levels, with no dispersion forces. The rev-vdW-DF2 value comes from single points in VASP on r²SCAN's structures and spins, at each charge within 0.5 eV of the lowest in r²SCAN. HSE06's and rev-vdW-DF2's formation energies haven't been checked against measurements.", "r²SCAN": {"program": "VASP, shifted towards our DFT code", "charge": 1, "energy_eV": 4.92}, "HSE06": {"program": "our DFT code", "charge": 1, "energy_eV": 4.61, "by_charge_with_fermi_level_at_valence_band_top_eV": {"+3": 1.35, "+1": 2.53}}, "rev-vdW-DF2": {"program": "VASP, shifted towards our DFT code", "charge": 1, "energy_eV": 4.85}, "agreement": {"on_the_sign": "they agree", "spread_eV": 0.31, "spread_as_percent_of_the_mean_size": 6}}, "explaining_quantities": {"about": "These are for the first supercell, and the charges that came out stable, except those whose energy is only an estimate. Each functional relaxes from the last one's structure, and stops once it's predicted to gain under 8 meV more (16 in r²SCAN, after its first step), so distances may be a few hundredths of an Å off its own minimum, or still the last one's. One k-point can split bonds that should be equal, by as much as 6% for a soft centre in a narrow gap, and so a splitting of that size doesn't show a real distortion. A guest's move off its site may be false too. Orbitals are Kohn–Sham ones at the supercell's one k-point, which misses the band edges, and count from that functional's own valence-band top with no correction for the cell's charge, so they aren't transition levels. The nearest atoms needn't all be bonded.", "host_band_edges_on_r²SCAN's_structure_with_the_mean_potentials_aligned": {"r²SCAN": {"valence_band_top_eV": 0.0, "conduction_band_bottom_eV": 2.83}, "HSE06": {"valence_band_top_eV": -0.73, "conduction_band_bottom_eV": 3.23}}, "host_static_permittivity_in_r²SCAN_principal_values": [23.8, 46.5, 46.5], "r²SCAN": {"moments_and_shares": "within VASP's atomic spheres", "nearest_atoms_of_the_replaced_atom_Å": {"O": [2.79, 2.79, 2.8, 2.84, 2.84, 2.84, 2.84, 2.84, 2.85, 2.91, 2.91, 2.91]}, "by_charge": {"+3": {"nearest_atoms_Å": {"O": [1.77, 1.77, 1.77, 1.77, 3.22, 3.26, 3.27], "Ba": [2.96], "Ti": [3.12, 3.12, 3.14, 3.14]}, "guest_off_its_site_Å": 1.42, "largest_move_of_a_host_atom_Å": 0.39, "the_cell's_moment_μB": 0, "highest_filled_orbital": {"eV": -0.21, "percent_on_the_guest": 0}, "lowest_empty_orbital": {"eV": 0.62, "percent_on_the_guest": 35}}, "+1": {"nearest_atoms_Å": {"O": [1.84, 1.84, 1.84, 3.05, 3.05, 3.05, 3.06, 3.06, 3.07], "Ti": [2.76, 3.41, 3.42]}, "guest_off_its_site_Å": 1.0, "largest_move_of_a_host_atom_Å": 0.28, "the_cell's_moment_μB": 0, "highest_filled_orbital": {"eV": -0.22, "percent_on_the_guest": 0}, "lowest_empty_orbital": {"eV": 2.82, "percent_on_the_guest": 0}}}}, "HSE06": {"moments_and_shares": "Hirshfeld's and Voronoi's, in our DFT code", "nearest_atoms_of_the_replaced_atom_Å": {"O": [2.77, 2.77, 2.77, 2.84, 2.84, 2.84, 2.84, 2.84, 2.85, 2.93, 2.93, 2.94]}, "by_charge": {"+3": {"is_settled": false, "nearest_atoms_Å": {"O": [1.73, 1.74, 1.74, 1.74, 3.26, 3.3, 3.33], "Ba": [2.95], "Ti": [3.12, 3.12, 3.13, 3.14]}, "guest_off_its_site_Å": 1.51, "largest_move_of_a_host_atom_Å": 0.44, "the_cell's_moment_μB": 0, "highest_filled_orbital": {"eV": -0.22, "percent_on_the_guest": 0}, "lowest_empty_orbital": {"eV": 2.36, "percent_on_the_guest": 44}}, "+1": {"is_settled": false, "nearest_atoms_Å": {"O": [1.82, 1.83, 1.83, 3.07, 3.07, 3.08, 3.08, 3.08, 3.09], "Ti": [2.77, 3.44, 3.44]}, "guest_off_its_site_Å": 0.99, "largest_move_of_a_host_atom_Å": 0.3, "the_cell's_moment_μB": 0, "highest_filled_orbital": {"eV": -0.26, "percent_on_the_guest": 0}, "lowest_empty_orbital": {"eV": 4.23, "percent_on_the_guest": 0}}}}, "DD-RSH-CAM": {"moments_and_shares": "Hirshfeld's and Voronoi's, in our DFT code", "nearest_atoms_of_the_replaced_atom_Å": {"O": [2.77, 2.77, 2.77, 2.84, 2.84, 2.84, 2.84, 2.84, 2.85, 2.94, 2.94, 2.94]}, "by_charge": {"+3": {"is_settled": false, "nearest_atoms_Å": {"O": [1.72, 1.73, 1.73, 1.73, 3.26, 3.31, 3.34], "Ba": [2.94], "Ti": [3.11, 3.12, 3.13, 3.13]}, "guest_off_its_site_Å": 1.53, "largest_move_of_a_host_atom_Å": 0.45, "the_cell's_moment_μB": 0, "highest_filled_orbital": {"eV": -0.23, "percent_on_the_guest": 0}, "lowest_empty_orbital": {"eV": 3.36, "percent_on_the_guest": 46}}, "+1": {"is_settled": false, "nearest_atoms_Å": {"O": [1.81, 1.81, 1.81, 3.08, 3.08, 3.09, 3.09, 3.09, 3.1], "Ti": [2.76, 3.43, 3.44]}, "guest_off_its_site_Å": 1.01, "largest_move_of_a_host_atom_Å": 0.3, "the_cell's_moment_μB": 0, "highest_filled_orbital": {"eV": -0.1, "percent_on_the_guest": 35}, "lowest_empty_orbital": {"eV": 5.26, "percent_on_the_guest": 0}}}}}, "structure": {"host": {"relaxed_in": "r²SCAN", "relaxed_by": "our DFT code", "cell": {"a": 5.68, "c": 6.994}, "sites": [["Ba", "3a", 0, 0, 0], ["Ti", "3a", 0, 0, 0.4865], ["O", "9b", 0.1634, 0.8366, 0.3496]], "starting_structure": "a measured one from the Crystallography Open Database"}, "defect_in_r²SCAN": {"supercell_vectors_Å": [[-5.68, 6.558, -4.663], [2.84, 8.198, 4.663], [5.68, 6.558, -4.663]], "the_16_nearest_atoms_from_the_guest_by_charge_Å": {"+3": [["O", 1.49, -0.54, -0.78], ["O", 0.27, -1.26, 1.22], ["O", 0.24, 1.57, -0.79], ["O", -0.97, 0.86, 1.22], ["Ba", 2.07, 1.23, 1.72], ["Ti", -1.05, 2.91, 0.38], ["Ti", 2.0, -2.35, 0.41], ["Ti", 2.01, 1.15, -2.11], ["Ti", -1.06, -0.61, 2.89], ["O", 0.47, -3.08, -0.82], ["O", -2.47, -1.44, 1.56], ["O", -2.49, 1.95, -0.83], ["O", 0.46, 0.25, -3.23], ["O", 0.36, 3.42, 1.44], ["O", 3.15, 1.82, -0.8], ["O", 3.15, -1.35, 1.46]], "+1": [["O", -1.74, -0.46, 0.34], ["O", -0.47, 1.75, 0.33], ["O", -0.48, 0.28, -1.76], ["Ti", -2.24, 1.31, -0.93], ["O", 2.3, 1.97, 0.32], ["O", -0.57, -2.98, 0.31], ["O", 0.84, -2.17, -1.98], ["O", 2.3, 0.36, -1.98], ["O", 0.84, 1.13, 2.72], ["O", -0.57, -1.29, 2.73], ["Ti", 0.85, 2.91, 1.56], ["Ti", -2.11, -2.19, 1.56], ["Ti", 0.85, -0.49, -3.28], ["Ba", -2.05, -2.1, -2.01], ["Ba", 0.79, 2.83, -2.01], ["Ba", -2.05, 1.18, 2.67]]}}}, "notes": {"on all the methods": ["Charges from +3 to +1 were calculated, in a supercell of 60 atoms whose images lie 9.8 Å apart. There, at one mean-value k-point, away from Γ, VASP relaxed 55 defect structures with PBEsol, and then, with r²SCAN, the best at each charge that the defect held. A relaxation stops, often at its first step in the second functional, once it is predicted to gain under 4 meV more in the first or 8 meV in the second (16 after its first step), and that gain is counted. One that runs out of steps may have up to 50 meV left. The size correction (after Kumagai and Oba) uses a static permittivity of 24 to 47 by axis. Of the structures in PBEsol, 36 began from random distortions, at charges of +3, +2 and +1, and 16 of these came to no usable end. Where PBEsol left other forms near the best there, the lowest few were relaxed in r²SCAN too. Last, three in PBEsol began from the best structure of a nearby charge. That stage found no clearly lower state that is counted.", "Only the nearest neighbours are listed, so longer bonds may be left out.", "Every value leaves out spin–orbit coupling, which in r²SCAN hardly changes the host's gap.", "The host was relaxed with its symmetry kept. On a coarser k-mesh that both codes took, VASP's gap with the supercell's PAW files differs from our DFT code's in HSE06 by −0.079 eV (−2.0%), and in DD-RSH-CAM by −0.089 eV (−1.8%). The conduction-band bottom is set by our DFT code's gap, so depths below it from VASP's cells would change by as much against VASP's own.", "DD-RSH-CAM's share of exact exchange comes from the electronic permittivity in r²SCAN, and wasn't made self-consistent. Fitted to the screening in the random-phase approximation on r²SCAN's bands, its inverse range is 1.46 Å⁻¹.", "The search can still miss a lower structure. In 91 settled defects of a random sample, twelve further random starting structures at each charge that they held lowered the least energy at some Fermi level by over 0.1 eV in 11, in r²SCAN's first supercell. The median of those falls was 0.4 eV (17% of the gap), and the largest 1.9 eV. Counting unstable charges too, 27 of 424 states fell by over 0.1 eV. This record's values include no such further random structures.", "To scale any error here, 0.1 eV is 2.5% of this crystal's gap in HSE06. The tests and other runs of ours that the methods' notes cite mostly used earlier builds of the programs."], "on r²SCAN": ["Aligned by the mean electrostatic potential, HSE06's valence-band top lies 0.73 eV below r²SCAN's, and its conduction-band bottom 0.41 eV above r²SCAN's, whose gap is 2.83 eV with the supercell's settings. Unless it is said below, a deep level stays put while those edges move, so its depth changes by that edge's shift.", "With r²SCAN, VASP also relaxed the states that are stable or nearly so in a larger supercell, of 130 atoms whose images lie 12.7 Å apart, and corrected them likewise. That changed their energies by +0.20 eV at +3, +0.21 eV at +2 and +0.21 eV at +1. The results include those changes, while the structures and the relaxation that follows a capture are the first cell's. Any other charge takes the change of the nearest one that was repeated. Counting from the valence-band top, the first cell alone gave (+3/+1) at 0.44 eV; (+1/0) not settled. A still larger cell might move the formation energy by up to as much again, either way.", "The level (+3/+1) takes more than one electron at once, but there the charge +2 lies 0.01 eV higher, so near that a negative U isn't shown. It isn't known whether the defect can turn negative.", "At a charge of +3, it has 4 O at 1.77 Å, where Ba had 12 O at 2.78 to 2.93 Å (of which 8 O are now 3.22 to 3.98 Å away), and lies 1.4 Å off the site. At a charge of +1, it has 5 O at 1.84 to 3.07 Å, where Ba had 12 O at 2.78 to 2.93 Å (of which 7 O are now 3.05 to 3.76 Å away), and lies 1.0 Å off the site.", "At a charge of +3 the defect can capture an electron from the conduction-band bottom, which frees 3.50 eV. The atoms then move, by 2.6 amu^½ Å in mass-weighted distance, and give 1.27 eV to phonons, so the emission peaks at 2.23 eV. Of that relaxation, 0.40 eV is the correction for the cell's size, mostly for the ions' polarisation beyond it. The motion and its forces are only those within the cell. By the forces that set off that motion, the phonons' mean energy is 60 meV, and so the Huang–Rhys factor is 21. That makes the band 0.65 eV wide at half its height in the cold, and 0.72 eV at 300 K. The two states' parabolas cross 0.98 eV up, which is the classical barrier to capture without light. Any error in HSE06's gap passes into these energies. This capture is at the level (+3/+2), 0.46 eV above the valence-band top and 3.50 eV below the conduction-band bottom. That isn't among the levels above, since the state at a charge of +2 misses being stable by 0.01 eV where it comes nearest. In that state, with one unpaired electron and 82% of the atoms' spin on one As and four O, it has 4 O at 1.86 Å, where Ba had 12 O at 2.78 to 2.93 Å (of which 8 O are now 3.12 to 3.80 Å away), and lies 1.2 Å off the site. Stiff modes rule the phonons' mean energy, so the Huang–Rhys factor is a lower bound. The electron is taken from its band's edge, though by this method it first traps itself in this crystal, by 0.26 eV, which would lower the zero-phonon line by as much. In our tests of an earlier version of this method in GaN, emission peaks were 0.15 to 0.9 eV too low, or 4 to 26% of its gap.", "These further numbers aren't settled. With a calculated band mass of 1.6 free-electron masses, a hydrogen-like model would bind the electron at a charge of 0 by roughly 0.016 eV.", "No charge more negative than +1 was calculated. The defect may rearrange again to take more carriers, so which of those are stable isn't known.", "These numbers aren't settled, and are only for information. With the Fermi level at the valence-band top, the formation energy came out at 2.39 eV or less at a charge of 0. A bound isn't a run's energy, but that of the next charge with a weakly bound carrier added.", "O₂ is taken as no richer than at 1000 K and 1 bar, and all else is at 0 K. With the Fermi level less than 1.55 eV above the valence-band top its energy is below zero, so it would form until it had pushed the Fermi level back.", "The level (+3/+1) lies inside r²SCAN's own valence band, and would leave the gap if it moved with that edge to HSE06's. In such a compound of Ti, HSE06's gap may be too wide as well as too narrow, and the levels' depths err with it. The edges' error also passes into the formation energies of charged states, and of those with a shallow or localised carrier.", "The chemical potentials rest on energies at 0 K in r²SCAN, by our DFT code, of the elements, the host and any competing phases, each relaxed within its symmetry and searched for lower magnetic states in small cells. Those phases were picked from lists of known and predicted crystals by earlier calculations and learned potentials' estimates, so one may have been missed. Unmeasured cells that seem to be only the host with a little of the guest weren't counted."], "on HSE06": ["Our DFT code then relaxed the perfect cell and three of the defect's structures in HSE06, on the same lattice. The perfect cell's atoms moved by up to 0.04 Å, which gained 0.23 eV, and the defect's structures were given the same moves beforehand. The valence-band top and the gap of 4.16 eV are HSE06's by our DFT code for the crystal's own cell, whose atoms were relaxed likewise, but on a k-mesh and with its symmetry kept. That widened the gap by 0.20 eV.", "The study in r²SCAN has these doubts. No charge more negative than +1 was calculated. The defect may rearrange again to take more carriers, so which of those are stable isn't known. The hybrid started only from its structures, so a level beside a charge of 0 isn't settled here either.", "At each structure's end our DFT code searched for a lower electronic state, with the net spin free. The atoms were held in that search, so it can miss a state that is lower only once they have moved. For the states that count it found none more than 0.03 eV lower.", "With r²SCAN, VASP also relaxed the states that are stable or nearly so in a larger supercell, of 130 atoms whose images lie 12.7 Å apart, and corrected them likewise. That changed their energies by +0.20 eV at +3, +0.21 eV at +2 and +0.21 eV at +1. HSE06 wasn't run in that cell, and its energies at those charges are given the same changes. Any other charge takes the change of the nearest one that was repeated.", "As the Fermi level rises through the gap, the defect's charge seems to go from +3 to +1, then 0. (+3/+1) lies 0.59 eV above the valence-band top and 3.57 eV below the conduction-band bottom. It takes more than one electron at once (negative U), and there the charge +2 lies 0.11 eV higher. (+1/0) isn't settled: at a charge of 0, its electron might trap itself in so polar a crystal, and no distortion that would trap it was calculated. It isn't known whether the defect can turn negative.", "Counting from the valence-band top, the study from r²SCAN's energies, in HSE06's gap of 3.96 eV on r²SCAN's structure, has (+3/+1) at 0.44 eV; (+1/0) not settled. Not all of that study's levels are settled.", "At a charge of +3, it has 4 O at 1.74 Å, where Ba had 12 O at 2.75 to 2.95 Å (of which 8 O are now 3.26 to 4.04 Å away), and lies 1.5 Å off the site. At a charge of +1, it has 5 O at 1.82 to 3.09 Å, where Ba had 12 O at 2.75 to 2.95 Å (of which 7 O are now 3.07 to 3.77 Å away), and lies 1.0 Å off the site.", "The defect's own relaxation in HSE06 gained 0.58 eV at +3, 0.48 eV at +2 and 0.23 eV at +1.", "The following capture's numbers are only for information, and aren't settled, since one of its two states isn't counted as stable. At a charge of +3 the defect can capture an electron from the conduction-band bottom, which frees 3.46 eV. The atoms then move, by 3.0 amu^½ Å in mass-weighted distance, and give 1.70 eV to phonons, so the emission peaks at 1.76 eV. Of that relaxation, 0.40 eV is the correction for the cell's size, mostly for the ions' polarisation beyond it. The motion and its forces are only those within the cell. By the forces that set off that motion, the phonons' mean energy is 65 meV, and so the Huang–Rhys factor is 26. That makes the band 0.78 eV wide at half its height in the cold, and 0.85 eV at 300 K. The two states' parabolas cross 0.46 eV up, which is the classical barrier to capture without light. Any error in HSE06's gap passes into these energies. This capture is at the level (+3/+2), 0.70 eV above the valence-band top and 3.46 eV below the conduction-band bottom. That isn't among the levels above, since the state at a charge of +2 misses being stable by 0.11 eV where it comes nearest. In that state, with one unpaired electron and 42% of the atoms' spin on one As, it has 4 O at 1.84 Å, where Ba had 12 O at 2.75 to 2.95 Å (of which 8 O are now 3.14 to 3.85 Å away), and lies 1.3 Å off the site.", "In such a compound of Ti, HSE06's gap may be too wide as well as too narrow, and the levels' depths err with it."], "on DD-RSH-CAM": ["Our DFT code then relaxed the perfect cell and three of the defect's structures in DD-RSH-CAM, on the same lattice. The perfect cell's atoms moved by up to 0.04 Å, which gained 0.33 eV, and the defect's structures were given the same moves beforehand. The valence-band top and the gap of 5.19 eV are DD-RSH-CAM's by our DFT code for the crystal's own cell, whose atoms were relaxed likewise, but on a k-mesh and with its symmetry kept. That widened the gap by 0.26 eV. DD-RSH-CAM's share of exact exchange falls from 100% at short range to 19% at long range, which is the inverse of the crystal's electronic permittivity, and is half way between at 0.3 Å. Where a band edge is made of d levels whose shell isn't full, DD-RSH-CAM's gap can be far too wide: by 1 to 3 eV in the monoxides from MnO to NiO (Liu et al., 2020, J. Phys.: Condens. Matter 32, 015502). In our tests it is 0.7 eV too wide in TiO₂, whose shell is empty, and in LiCoO₂, whose cobalt has no moment, it is 6.5 eV where HSE06 gives 4.2.", "The study in r²SCAN has these doubts. No charge more negative than +1 was calculated. The defect may rearrange again to take more carriers, so which of those are stable isn't known. The hybrid started only from its structures, so a level beside a charge of 0 isn't settled here either.", "At each structure's end our DFT code searched for a lower electronic state, with the net spin free. The atoms were held in that search, so it can miss a state that is lower only once they have moved. For the states that count it found none more than 0.03 eV lower.", "With r²SCAN, VASP also relaxed the states that are stable or nearly so in a larger supercell, of 130 atoms whose images lie 12.7 Å apart, and corrected them likewise. That changed their energies by +0.20 eV at +3, +0.21 eV at +2 and +0.21 eV at +1. DD-RSH-CAM wasn't run in that cell, and its energies at those charges are given the same changes. Any other charge takes the change of the nearest one that was repeated.", "As the Fermi level rises through the gap, the defect's charge seems to go from +3 to +1, then 0. (+3/+1) lies 1.17 eV above the valence-band top and 4.02 eV below the conduction-band bottom. It takes more than one electron at once (negative U), and there the charge +2 lies 0.10 eV higher. (+1/0) isn't settled: at a charge of 0, its electron might trap itself in so polar a crystal, and no distortion that would trap it was calculated. It isn't known whether the defect can turn negative.", "Counting from the valence-band top, the study from r²SCAN's energies, in HSE06's gap of 4.0 eV, has (+3/+1) at 0.44 eV; (+1/0) not settled. That puts (+3/+1) 3.52 eV below HSE06's conduction-band bottom. Not all of that study's levels are settled.", "At a charge of +3, it has 4 O at 1.73 Å, where Ba had 12 O at 2.75 to 2.96 Å (of which 8 O are now 3.26 to 4.05 Å away), and lies 1.5 Å off the site. At a charge of +1, it has 5 O at 1.81 to 3.10 Å, where Ba had 12 O at 2.75 to 2.96 Å (of which 7 O are now 3.08 to 3.78 Å away), and lies 1.0 Å off the site.", "The defect's own relaxation in DD-RSH-CAM gained 0.85 eV at +3, 0.69 eV at +2 and 0.32 eV at +1.", "The following capture's numbers are only for information, and aren't settled, since one of its two states isn't counted as stable. At a charge of +3 the defect can capture an electron from the conduction-band bottom, which frees 3.92 eV. The atoms then move, by 3.2 amu^½ Å in mass-weighted distance, and give 1.85 eV to phonons, so the emission peaks at 2.07 eV. Of that relaxation, 0.42 eV is the correction for the cell's size, mostly for the ions' polarisation beyond it. The motion and its forces are only those within the cell. By the forces that set off that motion, the phonons' mean energy is 66 meV, and so the Huang–Rhys factor is 28. That makes the band 0.83 eV wide at half its height in the cold, and 0.89 eV at 300 K. The two states' parabolas cross 0.58 eV up, which is the classical barrier to capture without light. Any error in DD-RSH-CAM's gap passes into these energies. This capture is at the level (+3/+2), 1.27 eV above the valence-band top and 3.92 eV below the conduction-band bottom. That isn't among the levels above, since the state at a charge of +2 misses being stable by 0.10 eV where it comes nearest. In that state, with one unpaired electron and 44% of the atoms' spin on one As, it has 4 O at 1.82 Å, where Ba had 12 O at 2.75 to 2.96 Å (of which 8 O are now 3.14 to 3.86 Å away), and lies 1.3 Å off the site."]}, "run_times": ["HSE06 single point, with a search for lower states, in our DFT code, 2 runs (60 atoms): 247 to 324 s each on 8 vCPUs (AMD EPYC, Intel Xeon).", "HSE06 relaxation, with a search for lower states, in our DFT code, 4 runs (60 atoms): 240 to 2,956 s each on 8 vCPUs (AMD EPYC, Intel Xeon).", "HSE06 band edges of the host in our DFT code (5 atoms): 7 s on 16 vCPUs (AMD EPYC).", "HSE06 relaxation of the host's own cell in our DFT code (5 atoms): 13 s on 8 vCPUs (AMD EPYC).", "HSE06 band edges of the host in our DFT code (5 atoms): 16 s on 8 vCPUs (Intel Xeon).", "DD-RSH-CAM single point, with a search for lower states, in our DFT code, 2 runs (60 atoms): 341 to 784 s each on 8 vCPUs (AMD EPYC, Intel Xeon).", "DD-RSH-CAM relaxation, with a search for lower states, in our DFT code, 4 runs (60 atoms): 403 to 6,544 s each on 8 vCPUs (AMD EPYC, Intel Xeon).", "DD-RSH-CAM band edges of the host in our DFT code (5 atoms): 13 s on 16 vCPUs (AMD EPYC).", "DD-RSH-CAM relaxation of the host's own cell in our DFT code (5 atoms): 23 s on 8 vCPUs (AMD EPYC).", "DD-RSH-CAM band edges of the host in our DFT code (5 atoms): 83 s on 8 vCPUs (Intel Xeon).", "HSE06 single point of a reference in our DFT code, 2 runs (1 to 2 atoms): 19 to 57 s each on 8 vCPUs (AMD EPYC).", "r²SCAN single point, with a search for lower states, in our DFT code, 3 runs (60 atoms): 25 to 87 s each on 8 vCPUs (AMD EPYC, Intel Xeon).", "r²SCAN single point of a reference in our DFT code, 2 runs (1 to 2 atoms): 2 to 6 s each on 8 vCPUs (AMD EPYC)."]}